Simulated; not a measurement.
{"formula": "NaBa2AlP3", "space_group": "C2/m", "property": "relaxed structure and formation energy", "method": {"name": "r²SCAN+rVV10", "program": "dft"}, "notes": ["A learned potential took the relaxation's first steps, and DFT finished it. No distortion of lower symmetry was looked for, except any that an order of spins or orbitals brings, so the crystal may be unstable against one.", "The hull is built from a list of measured and predicted phases of these elements, in the same method. Most of those were relaxed by a learned potential and then loosely by DFT, which in a few left the potential's cell as it was.", "A label such as Na1 counts that element's sites, in the structure's order.", "The formation energy is relative to bcc Na, bcc Ba, fcc Al and black P (measured enthalpies usually start from red P or else from white P, which lies higher).", "Our list of phases has no other structure of this formula, so none was compared."], "caution": "Some of these results are doubtful; see the notes after them.", "structure": {"cell": {"a": 13.816, "b": 9.311, "c": 12.074, "beta": 107.51}, "sites": [["Na", "4g", 0, 0.2007, 0], ["Na", "4i", 0.1461, 0, 0.2245], ["Ba", "4e", 0.25, 0.25, 0], ["Ba", "4f", 0.25, 0.25, 0.5], ["Ba", "8j", 0.0289, 0.2763, 0.6865], ["Al", "4i", 0.1962, 0, 0.7382], ["Al", "4i", 0.4075, 0, 0.8838], ["P", "4i", 0.085, 0, 0.5191], ["P", "4i", 0.0872, 0, 0.8621], ["P", "4i", 0.4162, 0, 0.0886], ["P", "4i", 0.416, 0, 0.4864], ["P", "8j", 0.1855, 0.302, 0.2267]], "relaxed_in": "r²SCAN+rVV10", "before_relaxation": {"source": "a guess, made by putting other elements into another crystal's structure, and relaxing or resizing it with learned potentials", "space_group": "C2/m", "cell": {"a": 13.856, "b": 9.368, "c": 12.101, "beta": 107.17}, "sites": [["Na", "4g", 0, 0.2009, 0], ["Na", "4i", 0.1469, 0, 0.2234], ["Ba", "4e", 0.25, 0.25, 0], ["Ba", "4f", 0.25, 0.25, 0.5], ["Ba", "8j", 0.0286, 0.2771, 0.6871], ["Al", "4i", 0.1955, 0, 0.7381], ["Al", "4i", 0.4083, 0, 0.8839], ["P", "4i", 0.0851, 0, 0.5187], ["P", "4i", 0.0872, 0, 0.8629], ["P", "4i", 0.4153, 0, 0.088], ["P", "4i", 0.4157, 0, 0.4863], ["P", "8j", 0.1849, 0.3042, 0.2269]]}}, "values": {"formation_energy_eV_per_atom": -1.067, "energy_above_hull_meV_per_atom": 0, "cohesive_energy_eV_per_atom": 3.92, "band_gap_eV": 0.42, "gap_is_direct": true, "least_direct_gap_eV": 0.42, "density_g_per_cm3": 3.74, "volume_Å3_per_atom": 26.45, "magnetic_order": "none", "dimensions_of_bonding": 3, "is_polar": false, "nearest_neighbours_Å": {"P–P": 2.24, "Al–P": 2.36, "Na–P": 2.86, "Ba–P": 3.16}, "neighbours": {"Na1": "6 P (2 at 2.99, 2 at 3.28 and 2 at 3.32 Å) and 2 Al at 3.21 Å [NaP₆ octahedron, uneven bonds, angles 66 to 108°]", "Na2": "3 P (2 at 2.86 and 1 at 3.07 Å) [NaP₃, flat, with angles of 100 and 158°]", "Ba1": "6 P (2 at 3.16, 2 at 3.22 and 2 at 3.32 Å) [BaP₆ octahedron, angles 77 to 103°]", "Ba2": "6 P (2 at 3.19 and 4 at 3.31 Å) [BaP₆ octahedron, angles 79 to 101°]", "Ba3": "8 P at 3.20 to 3.84 Å, 1 Al at 3.39 Å and 1 Ba at 3.84 Å", "Al1": "4 P (3 at 2.42 and 1 at 2.63 Å) and 1 Al at 2.92 Å [AlP₄ tetrahedron, angles 100 to 114°]", "Al2": "4 P (1 at 2.36, 2 at 2.41 and 1 at 2.44 Å) and 1 Al at 2.92 Å [AlP₄ tetrahedron, angles 97 to 116°]", "P1": "1 P at 2.25 Å, 1 Al at 2.63 Å (P–P–Al 118°) and 6 Ba (2 at 3.31, 2 at 3.50 and 2 at 3.59 Å)", "P2": "1 Al at 2.42 Å, 3 Na (2 at 2.99 and 1 at 3.07 Å) and 4 Ba (2 at 3.28 and 2 at 3.32 Å)", "P3": "2 Al at 2.36 and 2.44 Å (83° apart), 4 Ba (2 at 3.22 and 2 at 3.32 Å) and 2 Na at 3.32 Å", "P4": "1 P at 2.24 Å and 6 Ba (2 at 3.20, 2 at 3.22 and 2 at 3.31 Å)", "P5": "2 Al at 2.41 and 2.42 Å (75° apart), 2 Na at 2.86 and 3.28 Å and 4 Ba at 3.16 to 3.84 Å"}, "shortest_distances_of_other_pairs_Å": {"Na–Na": 3.41, "Na–Ba": 3.48}, "lowest_mixture_of_other_formulas": [{"formula": "Ba3Al2P4", "space_group": "Pnma", "share_of_atoms": 0.5, "formation_energy_eV_per_atom": -1.192, "structure_is_from": "the Materials Project"}, {"formula": "Na3AlP2", "space_group": "Ibam", "share_of_atoms": 0.191, "formation_energy_eV_per_atom": -0.642, "structure_is_from": "the Materials Project"}, {"formula": "Ba3P4", "space_group": "Fdd2", "share_of_atoms": 0.167, "formation_energy_eV_per_atom": -1.186, "structure_is_from": "the Materials Project"}, {"formula": "NaBaP", "space_group": "P-62m", "share_of_atoms": 0.143, "formation_energy_eV_per_atom": -0.991, "structure_is_from": "the Materials Project"}], "energy_above_that_mixture_meV_per_atom": -9}, "notes_on_the_results": {"notes": ["With a gap as narrow as this crystal's, r²SCAN+rVV10 can put the wrong valley lowest, as it does in Ge.", "Through its 6 P, Na1 shares faces with 4 Ba and 2 Al, edges with 4 Na, and corners with 12 Ba and 4 Al. Through its 3 P, Na2 shares edges with 2 Na and 2 Ba, and corners with 8 Ba and 5 Al. Through its 6 P, Ba1 shares faces with 2 Na and 2 Ba, edges with 2 Ba and 4 Al, and corners with 8 Na, 8 Ba (Ba–P–Ba 134 to 151°) and 2 Al. Through its 6 P, Ba2 shares faces with 4 Ba, edges with 2 Ba and 2 Al, and corners with 4 Na, 10 Ba (Ba–P–Ba 127 to 146°) and 2 Al. Through its 8 P, Ba3 shares faces with 1 Na, 6 Ba and 1 Al, edges with 1 Na, 2 Ba and 1 Al, and corners with 4 Na, 9 Ba and 4 Al. Through its 4 P, Al1 shares faces with 2 Ba, edges with 4 Ba and 1 Al, and corners with 7 Na and 4 Ba. Through its 4 P, Al2 shares faces with 2 Na, edges with 4 Ba and 2 Al, and corners with 2 Na and 8 Ba.", "The relaxed crystal is itself among the listed phases, one built by analogy with a form of NaSr₂AlP₃.", "No moments survive from a start with parallel spins.", "The band gap is direct, at the zone-boundary point k = (1, 0, 0). Here k is in the reciprocal axes of the conventional cell.", "In r²SCAN+rVV10, a gap as narrow as this crystal's is often half the real one, or less."], "on_the_method": {"known_error": "On compounds with a large volume per atom in our tests, it missed measured formation enthalpies by 0.06 eV per atom and volumes by 1.7% on average. Its competing phases and elements may have used any of our builds. Put on one zero, their energies agreed within 0.13 meV per atom in nine of ten, but about one magnetic run in fifty ended in another state."}}, "run_times": {"relaxation_and_ground_state": ["The learned potential PET-MAD, first guess at the structure, which DFT may not use (28 atoms): 8 s on 4 vCPUs (AMD EPYC).", "r²SCAN+rVV10 single point, 2 runs (28 atoms): 7 s (63 k-points) and 9 s (16 k-points, spin-polarised) on 16 vCPUs.", "r²SCAN+rVV10 relaxation (28 atoms, 30 k-points, 7 steps): 40 s on 16 vCPUs (Intel Xeon).", "r²SCAN+rVV10 single point with band energies, 2 runs (28 atoms, 30 k-points): 6 s (bands at 12 k-points) and 41 s (bands at 76 k-points) on 16 vCPUs.", "Together these used 28 vCPU-minutes."]}}